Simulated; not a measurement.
{"formula": "C4H8N2NiO6", "space_group": "P2_1/c", "property": "Bader charges", "method": {"name": "r²SCAN+U+rVV10 (U = 2.4 eV on Ni), with Bader's analysis of the density", "program": "our DFT code", "known_error": "In our tests on over 100 crystals, our DFT code's and VASP's mean charges of an element differed by 0.01 e in the median, and by about 0.3 e at most, in perchlorates, where our DFT code's match a calculation with all the electrons."}, "notes": ["Sites are numbered by element in the order of the structure's list, and are given only where an element's atoms differ by 0.05 e or more.", "A Bader charge is not an oxidation state: in a salt it's usually smaller, and in an alloy it also counts how the atoms share the space.", "Our own script averages the atoms' charges, and gives any maximum of the density on a bond between two like atoms of a non-metal or metalloid to those atoms.", "The remaining notes are on the crystal's structure and ground state.", "In our tests on oxides of divalent Mn or Ni, the gap in r²SCAN with a U was mostly too narrow, by up to 1.8 eV.", "r²SCAN+U+rVV10 can choose the wrong magnetic order, or give one to a crystal that really has none."], "values": {"mean_charges_e": {"N": -1.36, "H": 0.3, "Ni": 1.41, "C": 1.62, "O": -1.26}, "charges_of_unlike_sites_e": {"H1": 0.09, "H2": 0.53, "H3": 0.49, "H4": 0.09, "C1": 1.7, "C2": 1.55}, "mean_basin_volumes_Å3": {"N": 18.4, "H": 4.6, "Ni": 8.7, "C": 6.5, "O": 15.7}}, "structure": {"cell": {"a": 7.279, "b": 7.936, "c": 8.267, "beta": 117.42}, "sites": [["N", "4e", 0.3561, 0.0882, 0.7525], ["H", "4e", 0.1018, 0.725, 0.8293], ["H", "4e", 0.2428, 0.1355, 0.6322], ["H", "4e", 0.3222, 0.0521, 0.8542], ["H", "4e", 0.418, 0.6235, 0.8269], ["Ni", "2a", 0, 0, 0], ["C", "4e", 0.0042, 0.2, 0.289], ["C", "4e", 0.4494, 0.584, 0.7148], ["O", "4e", 0.0471, 0.2449, 0.9456], ["O", "4e", 0.0776, 0.0666, 0.2614], ["O", "4e", 0.3054, 0.5373, 0.5659]], "relaxed_in": "r²SCAN+U+rVV10 (U = 2.4 eV on Ni)", "starting_structure": "a measured one from the Crystallography Open Database"}, "ground_state": {"method": "r²SCAN+U+rVV10", "program": "our DFT code", "energy_above_hull_meV_per_atom": 123, "magnetic_order": "antiferromagnetic"}, "notes_on_the_results": {"notes": ["The basins leave out 5% of the cell, where the density is under 0.001 electrons per bohr³."]}, "run_times": {"this_property": ["Our DFT code, r²SCAN+U+rVV10 single point with Bader charges (42 atoms, 96 k-points, spin-polarised): 93 s on 16 vCPUs (AMD EPYC)."]}}